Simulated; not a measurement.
{"formula": "YbIn3", "space_group": "Pm-3m", "property": "the elastic constants, and the bulk, shear and Young's moduli, in a hybrid", "method": {"name": "small strains in a hybrid, starting from the crystal as relaxed in r²SCANh", "program": "dft", "run_in": "r²SCANh", "as_run": ["The DFT code strained the relaxed crystal in r²SCANh. Its stresses are corrected for a coarse k-mesh by runs of r²SCAN. r²SCAN has next to no gap there, so a second coarse mesh checks that correction. With unscreened exchange a metal's shear constants may be further off."], "in_general": "The crystal is strained slightly along each independent direction, in the hybrid that relaxed it and its own magnetic order. Each cell's atoms are relaxed on a coarse k-mesh, and r²SCAN's change of stress on a fine one corrects for that, except in a magnetic or correlated insulator, or where a strain nearly closes r²SCAN's gap. The moduli are Hill's means at 0 K. The DFT code relaxes the crystal and each strained cell's atoms, and gives the stresses. Our own scripts combine them and fit the constants."}, "caution": "Some of these results are doubtful; see the notes after them.", "structure": {"cell": {"a": 4.616}, "sites": [["Yb", "1a", 0, 0, 0], ["In", "3c", 0, 0.5, 0.5]], "relaxed_in": "r²SCANh", "starting_structure": "a measured one from the Crystallography Open Database"}, "values": {"bulk_modulus_in_GPa": 49, "shear_modulus_in_GPa": 33, "Young's_modulus_in_GPa": 80}, "notes_on_the_results": {"notes": ["The DFT code strained the relaxed crystal in r²SCANh. Its stresses are corrected for a coarse k-mesh by runs of r²SCAN. r²SCAN has next to no gap there, so a second coarse mesh checks that correction. With unscreened exchange a metal's shear constants may be further off.", "Elastic constants in GPa (atoms relaxed under strains of about 2%): C₁₁ = 86.0, C₁₂ = 30.9, C₄₄ = 36.4.", "A polycrystal, by Hill's mean: bulk modulus 49.2 GPa, shear modulus 32.5 GPa, Young's modulus 80.0 GPa, Poisson's ratio 0.23.", "With 500 k-points on the coarse mesh in place of 256, the bulk and shear moduli are 49.7 and 34.6 GPa, and single strains' stiffnesses move by up to 9%.", "Held at r²SCANh's lattice and not its own, and with its atoms relaxed, r²SCAN gives a bulk modulus of 49.9 GPa and a shear modulus of 32.3 GPa."], "on_the_method": {"caveats": ["With 500 k-points on the coarse mesh in place of 256, the bulk and shear moduli are 49.7 and 34.6 GPa, and single strains' stiffnesses move by up to 9%."]}}, "run_times": {"this_calculation": ["r²SCAN relaxation in a fixed cell for the elastic constants, 3 runs (4 atoms, 16×16×16 k-mesh, 1 step): 6 to 20 s each on 16 vCPUs (AMD EPYC), summing to 44 s.", "r²SCANh relaxation in a fixed cell for the elastic constants, 2 runs (4 atoms, 256 k-points, 1 step): 1.9 to 2.1 min each on 16 vCPUs (AMD EPYC).", "r²SCAN single point for the elastic constants, 4 runs (4 atoms): from 6 s (256 k-points) to 9 s (500 k-points) on 4 vCPUs (AMD EPYC), summing to 30 s.", "r²SCAN single point for the elastic constants, 2 runs (4 atoms, 16×16×16 k-mesh): 19 to 23 s each on 16 vCPUs.", "r²SCANh single point for the elastic constants, 2 runs (4 atoms, 500 k-points): 1.8 min each on 16 vCPUs.", "Together these used 2.4 vCPU-hours."]}}